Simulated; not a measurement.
{"fragment": "Mo(OH)Cl4", "formula": "MoHOCl4", "face": "Mo(110)", "about": "Part of a network of reactions for the thermal atomic layer deposition of Mo on itself. The slab was cut from the crystal at rev-vdW-DF2's lattice (a = 3.149 Å), and is 6.7 Å thick, with its lowest 50% of atoms held. In rev-vdW-DF2's tests of this slab with Cl, CO and an adatom, a finer k-mesh than the energies' moved an energy of adsorption by up to 0.03 eV (1.5%), a wider cell (where the site was the same) by 0.02 eV (0.8%), and more held layers by 0.02 eV (0.9%), where the percentages are of those energies' mean size. ", "method": "Plane-wave PAW DFT. rev-vdW-DF2 made the structures and vibrations, from starts that learned potentials proposed, and r²SCAN+rVV10, optB88-vdW and RPBE are single points on those structures. optB88-vdW is close kin to rev-vdW-DF2, so their agreement shows little, and RPBE has no dispersion, so it binds large fragments too weakly. A star marks what is adsorbed. Each fragment is alone in its cell on a clean face, where a film that grows is crowded and rough. Energies are electronic, with no zero-point energy unless they say so. The slab is Mo64, with its lowest 32 atoms held, in a cell of 1.12 nm² by 25 Å, with a dipole correction. Its k-mesh is 2×2 shifted for structures and 3×3 for energies, which are extrapolated from a Gaussian smearing of 0.2 eV. Each energy had a search for lower electronic states. rev-vdW-DF2's also tested for a magnet, and the other methods have spin only where it found one. Free molecules and solids were relaxed in rev-vdW-DF2 too, in cells and meshes of their own, and each method has one cutoff for them and the slab. Atoms count as bonded within 1.22 times the sum of their covalent radii plus 0.1 Å, and hollows of different stacking aren't told apart. Wavenumbers are with the slab held still, so by the reduced mass the stretch of a bond to one of its atoms is too low, by up to about half where that atom is much the lighter.", "search": "The learned potential PET-MAD relaxed 64 starts, which were made by docking it at random sites. It then tried 32 changes to the lowest. Another learned potential relaxed 96 more starts. DFT relaxed 4 of the proposed structures.", "known_errors": ["Against 9 binding energies of H, O and small molecules on Ru, Rh and Ir, derived from measurements, the mean absolute error was 0.33 eV (29% of the mean size) in rev-vdW-DF2, 0.49 (43%) in r²SCAN+rVV10, 0.33 (29%) in optB88-vdW and 0.29 (25%) in RPBE. In rev-vdW-DF2, all of them were too strong. RPBE's error is mostly that of NH₃ and two alkanes, which it binds too weakly or not at all. In rev-vdW-DF2, 7 differences between them of over 0.2 eV (0.61 on average) were 25% off, and 100% had the right sign. So rev-vdW-DF2 missed our pass mark (0.2 eV and 25%, with differences under 50% off and 85% right in sign). Trends between faces are barely tested. No measured case had a halogen, a precursor or a large ligand, or was on Mo or a compound.", "In all 26 whole reactions that were checked against tabulated enthalpies (of metal halides, carbonyls and RuO₄), all four methods put the way from the gaseous precursor to the film too far uphill, by a mean 1.6 to 1.9 eV a molecule (47% to 57% of the mean size). Their spread doesn't show this error, and how it's shared among the steps is unknown.", "A random 75 early fragments were searched again, about three times as hard and from another seed. In rev-vdW-DF2 that found a state over 0.1 eV lower (3% of a mean formation energy) in 6 of them, by at most 0.8 eV. The larger ones among them had had about 50 to 65 starts on PET-MAD, where later ones have 112."], "first_starts_that_became_something_else_on_PET-MAD": {"Mo(OH)Cl* + 3 Cl*": 20, "Mo(OH)Cl2* + 2 Cl*": 20, "Mo(OH)Cl3* + Cl*": 11, "MoCl2* + OH* + 2 Cl*": 2, "others": 1}, "formation_energy_eV": {"reaction": "Mo(solid) + 4 HCl(g) + H2O(g) → Mo(OH)Cl4* + 2.5 H2(g)", "rev-vdW-DF2": -6.59, "r²SCAN+rVV10": -7.19, "optB88-vdW": -6.86, "RPBE": -4.23, "range": "2.96 eV, 48% of their mean size (0.60 eV without RPBE)", "signs": "agree"}, "in_rev-vdW-DF2": {"bonded": "Mo to 3 Mo; Cl to 3 Mo; Cl to 2 Mo (×2); O to 2 Mo", "bonds_to_the_slab_Å": {"Mo1–Mo(s)": [2.5, 2.66, 2.8], "Cl2–Mo(s)": [2.5, 2.64, 2.73], "Cl3–Mo(s)": [2.54, 2.6], "Cl4–Mo(s)": [2.54, 2.63], "O6–Mo(s)": [2.21, 2.23]}, "own_bonds_Å": {"Mo1–Cl2": 2.65, "Mo1–Cl3": 2.5, "Mo1–Cl4": 2.5, "Mo1–Cl5": 2.38, "Mo1–O6": 2.18, "O6–H7": 0.98}, "bader_charge_e": -1.79, "bader_charges_e": {"Mo1": 1.09, "Cl2": -0.57, "Cl3": -0.57, "Cl4": -0.58, "Cl5": -0.57, "O6": -1.16, "H7": 0.57}, "work_function_eV": {"clean": 4.84, "with_it": 5.32}, "d_band_centre_of_the_bonded_atoms_when_clean_eV": -0.21, "largest_move_of_a_slab_atom_Å": 0.16, "wavenumbers_cm-1": "51 61 89 95 114 119 140 148 178 193 214 235 244 248 261 329 355 410 611 850 3541", "poses_and_their_eV_above_it_on_the_structures_mesh": [["Mo to 3 Mo; Cl to 3 Mo; Cl to 2 Mo (×2); O to 2 Mo", 0.0], ["Mo to 4 Mo; Cl to 3 Mo (×2); Cl to 1 Mo; O to 1 Mo", 0.04]], "structure_Å": "Mo1 0.00 0.00 2.10; Cl2 -2.24 1.40 2.03; Cl3 2.38 -0.74 2.26; Cl4 -1.45 -2.03 2.23; Cl5 0.02 0.46 4.44; O6 1.03 1.91 1.83; H7 1.67 2.13 2.54; Mo(s) 1.70 0.63 0.16; Mo(s) -0.11 -1.94 0.08; Mo(s) -1.08 0.67 -0.06; Mo(s) -3.83 0.70 0.04; Mo(s) -2.03 3.25 0.04; Mo(s) 2.65 -1.95 0.05; Mo(s) -2.90 -1.89 0.03; Mo(s) 0.72 3.23 0.06"}, "doubts": ["Some of these results are doubtful; see the notes after them."], "notes_on_the_results": {"doubts": ["In DFT 2 of its 4 starts didn't stay whole, and the lowest of those became Mo(OH)Cl3* + Cl*, so this minimum may be a high and short-lived one, whose energy is no guide to how strongly the face binds it."]}, "run_times": ["a search for a fragment's poses with the learned potential PET-MAD (71 atoms): 272 s on 16 vCPUs (AMD EPYC).", "relaxations with a learned potential, and not DFT (71 atoms): 17 s on one shared H100.", "rev-vdW-DF2 relaxation of a slab, 5 runs (64 to 71 atoms): 29 to 232 s each on 16 vCPUs (AMD EPYC).", "rev-vdW-DF2 single point on a slab, with a search for lower electronic states, 4 runs (64 to 71 atoms): 20 to 320 s each on 16 vCPUs (AMD EPYC).", "r²SCAN+rVV10 single point on a slab, with a search for lower electronic states, 2 runs (64 to 71 atoms): 110 to 166 s each on 16 vCPUs (AMD EPYC).", "optB88-vdW single point on a slab, with a search for lower electronic states, 2 runs (64 to 71 atoms): 39 to 41 s each on 16 vCPUs (AMD EPYC).", "RPBE single point on a slab, with a search for lower electronic states, 2 runs (64 to 71 atoms): 34 to 45 s each on 16 vCPUs (AMD EPYC).", "rev-vdW-DF2 force constants of an adsorbate by finite differences in the DFT code, 2 runs (71 atoms): 233 to 257 s each on 16 vCPUs (AMD EPYC)."]}